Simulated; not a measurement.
{"formula": "HoNiSb", "space_group": "F-43m", "property": "relaxed structure and ground state", "method": {"name": "vdW-DF2", "program": "VASP 6.6.1", "in_general": "The crystal is relaxed with density functional theory in VASP, a plane-wave PAW code, using vdW-DF2, a nonlocal van der Waals functional, with spin. DFT starts from a learned potential's guess (PET-MAD or PET-OMat) where that lies near the starting structure, and from the starting structure too where the guess goes far. A few collinear magnetic orders are tried wherever a moment survives, and the relaxation keeps the starting symmetry unless such an order lowers it. All this is at 0 K, for perfectly ordered crystals, without zero-point energy, spin–orbit coupling or a Hubbard U. VASP gives the energies, forces and stresses, and our own optimiser moves the atoms and the cell, with the stress corrected for the finite cutoff.", "caveats": ["Holding 4f in the core can leave false steps in formation energy against La and Lu, which keep it in the valence. We haven't measured them in vdW-DF2. A frozen 4f shell overstates the lanthanides' contraction. In our r²SCAN tests against measured cells, insulators' volumes were typically 2% too large with Pr or Nd and 1 to 2% too small with Dy to Tm, against 0.5% too large with Y, La or Lu.", "Our PAW files hold the 4f electrons of Ho in the core, as those of a trivalent ion, so its 4f moments and levels are left out unless a method treats that shell by name."]}, "notes": ["Ho is calculated as trivalent, with its 4f electrons held in the core, so their moment and levels are left out.", "Holding 4f in the core can leave false steps in formation energy against La and Lu, which keep it in the valence. We haven't measured them in vdW-DF2. A frozen 4f shell overstates the lanthanides' contraction. In our r²SCAN tests against measured cells, insulators' volumes were typically 2% too large with Pr or Nd and 1 to 2% too small with Dy to Tm, against 0.5% too large with Y, La or Lu."], "structure": {"cell": {"a": 6.511}, "sites": [["Ho", "4a", 0, 0, 0], ["Ni", "4c", 0.25, 0.25, 0.25], ["Sb", "4b", 0.5, 0.5, 0.5]], "relaxed_in": "vdW-DF2", "starting_structure": "a measured one from the Crystallography Open Database", "before_relaxation": {"space_group": "F-43m", "cell": {"a": 6.29}, "sites": [["Ho", "4a", 0, 0, 0], ["Ni", "4c", 0.25, 0.25, 0.25], ["Sb", "4b", 0.5, 0.5, 0.5]]}}, "values": {"volume_Å3_per_atom": 23.0, "density_g_per_cm3": 8.31, "formation_energy_eV_per_atom": -0.804, "band_gap_eV": 0.25, "least_direct_gap_eV": 0.84, "magnetic_order_without_4f_moments": "none"}, "measured": ["Measured at an unlisted temperature: a = 6.290 Å (Proc. Rare Earth Res. Conf., 11th 2, 642, 1974; COD 1537832). The relaxed volume is 10.9% larger."], "notes_on_the_results": {"notes": ["Relaxed HoNiSb: space group F-43m, 3 atoms in the primitive cell, 23.00 Å³ per atom, 8.31 g/cm³", "Neighbours: Ho has 4 Ni at 2.82 Å and 6 Sb at 3.26 Å. Ni has 4 Ho at 2.82 Å and 4 Sb at 2.82 Å. Sb has 4 Ni at 2.82 Å and 6 Ho at 3.26 Å.", "Formation energy: −0.804 eV per atom, from hcp Ho (space group P6_3/mmc), ferromagnetic fcc Ni (space group Fm-3m) and rhombohedral Sb (space group R-3m).", "Magnetism: no moments survive from a start with parallel spins. Ho's 4f moment is left out, since its 4f electrons are held in the core.", "Band gap (vdW-DF2): 0.25 eV, indirect, from Γ to X. The least direct gap is 0.84 eV, at Γ."]}, "run_times": {"this_calculation": ["The learned potential PET-OMat, first guess at the structure, which DFT may not use (3 atoms): 7 s on 4 vCPUs (Intel Xeon).", "VASP, vdW-DF2 single point, 5 runs (3 atoms): from 16 s (5×5×5 k-mesh, light settings) to 32 s (7×7×7 k-mesh) on 16 vCPUs, summing to 2.2 min.", "The learned potential PET-OMat, finite-difference Hessian to precondition DFT's relaxation (3 atoms): 9 s on 4 vCPUs (AMD EPYC).", "VASP, vdW-DF2 relaxation (3 atoms, 5×5×5 k-mesh, 3 steps): 55 s on 16 vCPUs (Intel Xeon).", "VASP, vdW-DF2 single point with band energies (3 atoms, 7×7×7 k-mesh, bands at 79 k-points): 50 s on 16 vCPUs (Intel Xeon).", "Together these used 65 vCPU-minutes."]}}